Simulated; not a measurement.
{"formula": "Ga2Al", "space_group": "C2/m", "property": "electric field gradients and quadrupole couplings", "method": {"name": "r²SCAN", "program": "dft", "known_error": "In our tests on 74 crystals, 83 quadrupole couplings of various elements lay typically 10% from the measured ones, and within 25% four times in five, though small ones can be far off."}, "notes": ["The gradients are for atoms at rest. Vzz is the tensor's principal value of largest size. A coupling is the size of eQVzz/h, for the isotope's tabulated quadrupole moment Q (Stone, IAEA, INDC(NDS)-0833, 2021)."], "caution": "Some of these results are doubtful; see the notes after them.", "values": {"sites": {"Ga": {"Vzz_1e21_V_per_m2": -5.49, "asymmetry": 0.05, "isotope": "69Ga", "quadrupole_coupling_size_MHz": 22.7, "highest_NQR_line_MHz": 11.4}, "Al": {"Vzz_1e21_V_per_m2": 0.26, "asymmetry": 0.47, "Vzz_axis": "at 36° to its shortest bond (to Ga)", "isotope": "27Al", "quadrupole_coupling_size_MHz": 0.938, "highest_NQR_line_MHz": 0.27}}}, "structure": {"cell": {"a": 5.046, "b": 2.884, "c": 7.233, "beta": 103.51}, "sites": [["Ga", "4i", 0.4381, 0, 0.3158], ["Al", "2a", 0, 0, 0]], "relaxed_in": "r²SCAN", "starting_structure": "a calculated one from the Alexandria database"}, "ground_state": {"method": "r²SCAN", "program": "dft", "energy_above_hull_meV_per_atom": 65, "magnetic_order": "none"}, "notes_on_the_results": {"notes": ["At Al, a coarser mesh of k-points changes the gradient by 6%.", "By Löwdin's projections, Al's p orbital along the axis of Vzz holds 0.62 electrons, and the two across it 0.65 each on average. These counts move charge from anions to cations, so they compare only between sites with like neighbours, and to about 0.03 electron. In our tests an imbalance of under 0.2 electron followed the gradient poorly.", "At Ga, a coarser mesh of k-points may change the gradient by up to a quarter, or by 0.04 × 10²¹ V/m² where it is small.", "The remaining notes are on the crystal's structure and ground state.", "The crystal's structure is within 0.1 Å of space group R-3m."]}, "run_times": {"this_property": ["r²SCAN single point with electric field gradients, 2 runs (3 atoms): 8 s (7,840 k-points) and 21 s (23,232 k-points) on 16 vCPUs (AMD EPYC).", "r²SCAN single point (3 atoms, 4,032 k-points): 28 s on 4 vCPUs (AMD EPYC).", "Together these used 9.6 vCPU-minutes."]}}